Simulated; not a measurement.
{"formula": "C30H38O6", "space_group": "P-1", "property": "electric field gradients and quadrupole couplings", "method": {"name": "r²SCAN+rVV10", "program": "dft", "known_error": "In our tests on 74 crystals, 83 quadrupole couplings of various elements lay typically 10% from the measured ones, and within 25% four times in five, though small ones can be far off."}, "notes": ["The gradients are for atoms at rest. Vzz is the tensor's principal value of largest size. A coupling is the size of eQVzz/h, for the isotope's tabulated quadrupole moment Q (Stone, IAEA, INDC(NDS)-0833, 2021). A site's number counts its element's sites in the structure's order.", "Our tests had no ²H. Where water or a CH₃, NH₃ or NH₄ group turns, a measured coupling is an average, and can be far smaller.", "The remaining notes are on the crystal's structure and ground state.", "In a crystal of molecules, the gap in r²SCAN+rVV10 was typically 35 to 45% narrower than by G₀W₀ in our tests."], "caution": "Some of these results are doubtful; see the notes after them.", "values": {"sites": {"C1": {"Vzz_1e21_V_per_m2": -3.36, "asymmetry": 0.63}, "C2": {"Vzz_1e21_V_per_m2": 1.12, "asymmetry": 0.37}, "C3": {"Vzz_1e21_V_per_m2": 3.3, "asymmetry": 0.07}, "C4": {"Vzz_1e21_V_per_m2": 1.81, "asymmetry": 0.32}, "C5": {"Vzz_1e21_V_per_m2": 4.24, "asymmetry": 0.48}, "C6": {"Vzz_1e21_V_per_m2": -0.58, "asymmetry": 0.29}, "C7": {"Vzz_1e21_V_per_m2": 1.86, "asymmetry": 0.47}, "C8": {"Vzz_1e21_V_per_m2": -0.4, "asymmetry": 0.99}, "C9": {"Vzz_1e21_V_per_m2": 4.55, "asymmetry": 0.04}, "C10": {"Vzz_1e21_V_per_m2": -3.73, "asymmetry": 0.14}, "C11": {"Vzz_1e21_V_per_m2": 0.41, "asymmetry": 0.51}, "C12": {"Vzz_1e21_V_per_m2": -0.44, "asymmetry": 0.72}, "C13": {"Vzz_1e21_V_per_m2": -0.54, "asymmetry": 0.93}, "C14": {"Vzz_1e21_V_per_m2": 3.74, "asymmetry": 0.18}, "C15": {"Vzz_1e21_V_per_m2": 2.19, "asymmetry": 0.43}, "H1": {"Vzz_1e21_V_per_m2": 3.0, "asymmetry": 0.1, "isotope": "2H", "quadrupole_coupling_size_MHz": 0.208, "highest_NQR_line_MHz": 0.161}, "H2": {"Vzz_1e21_V_per_m2": 2.9, "asymmetry": 0.06, "isotope": "2H", "quadrupole_coupling_size_MHz": 0.2, "highest_NQR_line_MHz": 0.153}, "H3": {"Vzz_1e21_V_per_m2": 2.71, "asymmetry": 0.02, "isotope": "2H", "quadrupole_coupling_size_MHz": 0.188, "highest_NQR_line_MHz": 0.142}, "H4": {"Vzz_1e21_V_per_m2": 2.7, "asymmetry": 0.02, "isotope": "2H", "quadrupole_coupling_size_MHz": 0.187, "highest_NQR_line_MHz": 0.141}, "H5": {"Vzz_1e21_V_per_m2": 2.92, "asymmetry": 0.09, "isotope": "2H", "quadrupole_coupling_size_MHz": 0.202, "highest_NQR_line_MHz": 0.156}, "H6": {"Vzz_1e21_V_per_m2": 2.59, "asymmetry": 0.07, "isotope": "2H", "quadrupole_coupling_size_MHz": 0.179, "highest_NQR_line_MHz": 0.137}, "H7": {"Vzz_1e21_V_per_m2": 1.66, "asymmetry": 0.28, "isotope": "2H", "quadrupole_coupling_size_MHz": 0.114, "highest_NQR_line_MHz": 0.094}, "H8": {"Vzz_1e21_V_per_m2": 2.8, "asymmetry": 0.03, "isotope": "2H", "quadrupole_coupling_size_MHz": 0.193, "highest_NQR_line_MHz": 0.146}, "H9": {"Vzz_1e21_V_per_m2": 2.64, "asymmetry": 0.02, "isotope": "2H", "quadrupole_coupling_size_MHz": 0.183, "highest_NQR_line_MHz": 0.138}, "H10": {"Vzz_1e21_V_per_m2": 2.7, "asymmetry": 0.02, "isotope": "2H", "quadrupole_coupling_size_MHz": 0.187, "highest_NQR_line_MHz": 0.141}, "H11": {"Vzz_1e21_V_per_m2": 2.82, "asymmetry": 0.02, "isotope": "2H", "quadrupole_coupling_size_MHz": 0.195, "highest_NQR_line_MHz": 0.147}, "H12": {"Vzz_1e21_V_per_m2": 2.62, "asymmetry": 0.08, "isotope": "2H", "quadrupole_coupling_size_MHz": 0.181, "highest_NQR_line_MHz": 0.139}, "H13": {"Vzz_1e21_V_per_m2": 2.7, "asymmetry": 0.03, "isotope": "2H", "quadrupole_coupling_size_MHz": 0.187, "highest_NQR_line_MHz": 0.141}, "H14": {"Vzz_1e21_V_per_m2": 2.73, "asymmetry": 0.02, "isotope": "2H", "quadrupole_coupling_size_MHz": 0.188, "highest_NQR_line_MHz": 0.142}, "H15": {"Vzz_1e21_V_per_m2": 2.81, "asymmetry": 0.04, "isotope": "2H", "quadrupole_coupling_size_MHz": 0.194, "highest_NQR_line_MHz": 0.147}, "H16": {"Vzz_1e21_V_per_m2": 2.8, "asymmetry": 0.03, "isotope": "2H", "quadrupole_coupling_size_MHz": 0.194, "highest_NQR_line_MHz": 0.147}, "H17": {"Vzz_1e21_V_per_m2": 2.71, "asymmetry": 0.03, "isotope": "2H", "quadrupole_coupling_size_MHz": 0.187, "highest_NQR_line_MHz": 0.142}, "H18": {"Vzz_1e21_V_per_m2": 2.74, "asymmetry": 0.03, "isotope": "2H", "quadrupole_coupling_size_MHz": 0.189, "highest_NQR_line_MHz": 0.143}, "H19": {"Vzz_1e21_V_per_m2": 2.88, "asymmetry": 0.06, "isotope": "2H", "quadrupole_coupling_size_MHz": 0.199, "highest_NQR_line_MHz": 0.153}, "O1": {"Vzz_1e21_V_per_m2": 12.3, "asymmetry": 0.19, "Vzz_axis": "at 60° to the line to its nearest atom, an H", "isotope": "17O", "quadrupole_coupling_size_MHz": 7.61, "highest_NQR_line_MHz": 2.27}, "O2": {"Vzz_1e21_V_per_m2": -13.4, "asymmetry": 0.41, "Vzz_axis": "at 86° to its shortest bond (to C)", "isotope": "17O", "quadrupole_coupling_size_MHz": 8.3, "highest_NQR_line_MHz": 2.42}, "O3": {"Vzz_1e21_V_per_m2": 16.6, "asymmetry": 0.6, "Vzz_axis": "at 30° to its shortest bond (to C)", "isotope": "17O", "quadrupole_coupling_size_MHz": 10.3, "highest_NQR_line_MHz": 2.9}}}, "structure": {"cell": {"a": 7.806, "b": 8.133, "c": 10.936, "alpha": 92.77, "beta": 112.13, "gamma": 94.59}, "sites": [["C", "2i", 0.0612, 0.0699, 0.4939], ["C", "2i", 0.0872, 0.2194, 0.5653], ["C", "2i", 0.1446, 0.5567, 0.7023], ["C", "2i", 0.1775, 0.7125, 0.7688], ["C", "2i", 0.2046, 0.3523, 0.5468], ["C", "2i", 0.2238, 0.5352, 0.1789], ["C", "2i", 0.2342, 0.5165, 0.6174], ["C", "2i", 0.2359, 0.2823, 0.037], ["C", "2i", 0.2535, 0.0362, 0.8951], ["C", "2i", 0.3032, 0.832, 0.7507], ["C", "2i", 0.295, 0.7164, 0.2253], ["C", "2i", 0.3084, 0.4625, 0.0864], ["C", "2i", 0.3229, 0.2149, 0.9442], ["C", "2i", 0.3573, 0.6389, 0.5986], ["C", "2i", 0.3919, 0.7941, 0.6642], ["H", "2i", 0.0147, 0.2331, 0.6311], ["H", "2i", 0.0447, 0.4669, 0.7161], ["H", "2i", 0.0719, 0.5224, 0.127], ["H", "2i", 0.0839, 0.2708, 0.9857], ["H", "2i", 0.1039, 0.7403, 0.8324], ["H", "2i", 0.103, 0.0206, 0.8377], ["H", "2i", 0.2188, 0.1555, 0.4167], ["H", "2i", 0.2358, 0.7672, 0.2932], ["H", "2i", 0.2532, 0.4623, 0.2649], ["H", "2i", 0.2654, 0.2074, 0.122], ["H", "2i", 0.2618, 0.7931, 0.1414], ["H", "2i", 0.2854, 0.9579, 0.9782], ["H", "2i", 0.2812, 0.5365, 0.001], ["H", "2i", 0.2936, 0.2889, 0.859], ["H", "2i", 0.427, 0.6098, 0.5327], ["H", "2i", 0.4462, 0.7319, 0.2768], ["H", "2i", 0.46, 0.4723, 0.1375], ["H", "2i", 0.4743, 0.2265, 0.9952], ["H", "2i", 0.486, 0.8899, 0.65], ["O", "2i", 0.1424, 0.0423, 0.4098], ["O", "2i", 0.2855, 0.3277, 0.4677], ["O", "2i", 0.3474, 0.9861, 0.8113]], "relaxed_in": "r²SCAN+rVV10", "starting_structure": "a measured one from the Crystallography Open Database"}, "ground_state": {"method": "r²SCAN+rVV10", "program": "dft", "energy_above_hull_meV_per_atom": 146, "magnetic_order": "none"}, "notes_on_the_results": {"notes": ["By Löwdin's projections, O1's p orbital along the axis of Vzz holds 1.37 electrons, and the two across it 1.72 each on average; O2's p orbital along the axis of Vzz holds 1.80 electrons, and the two across it 1.49 each on average; O3's p orbital along the axis of Vzz holds 1.26 electrons, and the two across it 1.72 each on average. These counts move charge from anions to cations, so they compare only between sites with like neighbours, and to about 0.03 electron. In our tests such counts followed large changes of a gradient, but not always those of about 10%.", "Where the asymmetry is near 1, Vzz's sign and axis say little.", "The remaining notes are on the crystal's structure and ground state.", "Its volume ends 6% smaller than in the measured structure from which it began. The calculation leaves out thermal and zero-point expansion."]}, "run_times": {"this_property": ["r²SCAN+rVV10 single point with electric field gradients (74 atoms, 72 k-points): 28 s on 16 vCPUs (AMD EPYC).", "r²SCAN+rVV10 single point (74 atoms, 72 k-points): 44 s on 16 vCPUs (AMD EPYC).", "Together these used 19 vCPU-minutes."]}}